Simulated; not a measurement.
{"formula": "Zn3Al12Ge", "space_group": "P4/mmm", "property": "plasma frequency and Fermi velocity", "method": {"name": "r²SCAN", "program": "The DFT code and BoltzTraP2 26.3.1", "known_error": "In our tests on 28 metals, its plasma frequencies missed the measured ones by 13% in the median and were mostly too high, most of all in the magnets Fe and FeSn, at 1.7 and 2.6 times the measured."}, "notes": ["BoltzTraP2 interpolated the bands from 3570 irreducible k-points. The sums over the Fermi surface are at 300 K, without spin–orbit coupling. The plasma frequency is Drude's, unscreened. All electrons are taken to have one mean free path λ, which isn't calculated. Correlations that make electrons heavier are left out."], "values": {"plasma_frequency_eV": 9.95, "rms_fermi_velocity_1e5_m_per_s": 13.3, "resistivity_times_mean_free_path_1e-16_ohm_m2": 7.03, "lowest_plasma_frequency_eV": 9.7, "highest_plasma_frequency_eV": 10.08, "resistivity_times_mean_free_path_along_best_axis_1e-16_ohm_m2": 6.82, "resistivity_times_mean_free_path_along_worst_axis_1e-16_ohm_m2": 7.48}, "structure": {"cell": {"a": 3.996, "c": 15.868}, "sites": [["Zn", "1a", 0, 0, 0], ["Zn", "2g", 0, 0, 0.2494], ["Al", "1c", 0.5, 0.5, 0], ["Al", "1d", 0.5, 0.5, 0.5], ["Al", "2h", 0.5, 0.5, 0.2482], ["Al", "4i", 0, 0.5, 0.1241], ["Al", "4i", 0, 0.5, 0.3715], ["Ge", "1b", 0, 0, 0.5]], "relaxed_in": "r²SCAN", "starting_structure": "a calculated one from the Alexandria database"}, "ground_state": {"method": "r²SCAN", "program": "dft", "energy_above_hull_meV_per_atom": 70, "magnetic_order": "none"}, "notes_on_the_results": {"notes": ["The plasma frequency is 10.08 eV in the ab plane and 9.70 along c, with a root mean square of 9.95. On their own k-mesh, these sums have 0.34 states per eV and atom at the Fermi level.", "The resistivity times λ is 6.82 × 10⁻¹⁶ Ω m² in the ab plane and 7.48 along c, with a harmonic mean of 7.03."]}, "run_times": {"this_property": ["r²SCAN single point with band energies, 14 runs (16 atoms, 196 k-points): from 6 s (bands at 40 k-points) to 29 s (bands at 1,190 k-points) on 16 vCPUs (AMD EPYC), summing to 3.6 min.", "BoltzTraP2, band interpolation and Boltzmann transport, 5 runs (16 atoms): from 29 s (13 bands, 40 irreducible k-points) to 58 s (13 bands, 1,309 irreducible k-points) on 4 vCPUs (Intel Xeon), summing to 3.4 min.", "BoltzTraP2, band interpolation and Boltzmann transport (16 atoms, 13 bands, 3,570 irreducible k-points): 74 s on 32 vCPUs (AMD EPYC).", "Together these used 1.9 vCPU-hours."]}}